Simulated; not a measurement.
{"formula": "BaOsH9", "space_group": "P6_3/mmc", "property": "relaxed structure and formation energy", "method": {"name": "r²SCAN", "program": "dft", "known_error": "On compounds other than oxides and halides in our tests, it missed measured formation enthalpies by 0.06 eV per atom and volumes by 1.6% on average. Its competing phases and elements may have used any of our builds. Put on one zero, their energies agreed within 0.13 meV per atom in nine of ten, but about one magnetic run in fifty ended in another state."}, "notes": ["A learned potential took the relaxation's first steps, and DFT finished it. No distortion of lower symmetry was looked for, except any that an order of spins or orbitals brings, so the crystal may be unstable against one.", "The values with spin–orbit coupling rest on a further run, with no atom moved. All the others leave it out.", "The hull is built from a list of measured and predicted phases of these elements, in the same method. Most of those were relaxed by a learned potential and then loosely by DFT, which in a few left the potential's cell as it was.", "In our tests the cohesive energies of 22 transition metals missed by 0.4 eV per atom on average, and a compound carries its elements' errors in proportion.", "The states at the Fermi level are averaged over about 0.1 eV.", "The formation energy leaves out zero-point energy, which matters with so much hydrogen.", "A label such as H1 counts that element's sites, in the structure's order.", "The formation energy is relative to bcc Ba, hcp Os and H₂ molecules.", "Our list of phases has no other structure of this formula, so none was compared."], "structure": {"cell": {"a": 5.19, "c": 9.46}, "sites": [["Ba", "2a", 0, 0, 0], ["Os", "2c", "1/3", "2/3", 0.25], ["H", "6h", 0.1453, 0.2906, 0.25], ["H", "12k", 0.466, 0.932, 0.1268]], "relaxed_in": "r²SCAN", "before_relaxation": {"source": "a guess, made by putting other elements into another crystal's structure, and relaxing or resizing it with learned potentials", "space_group": "P6_3/mmc", "cell": {"a": 5.214, "c": 9.669}, "sites": [["Ba", "2a", 0, 0, 0], ["Os", "2c", "1/3", "2/3", 0.25], ["H", "6h", 0.1509, 0.3018, 0.25], ["H", "12k", 0.4662, 0.9324, 0.1305]]}}, "values": {"formation_energy_eV_per_atom": -0.203, "energy_above_hull_meV_per_atom": 143, "cohesive_energy_eV_per_atom": 3.04, "band_gap_eV": 0.0, "states_at_fermi_level_per_eV_per_atom": 0.1, "unenhanced_sommerfeld_coefficient_mJ_per_K2_per_mol_of_atoms": 0.25, "density_g_per_cm3": 5.07, "volume_Å3_per_atom": 10.03, "magnetic_order": "none", "formation_energy_with_spin_orbit_eV_per_atom": -0.201, "band_gap_with_spin_orbit_eV": 0.0, "states_at_fermi_level_with_spin_orbit_per_eV_per_atom": 0.1, "dimensions_of_bonding": 3, "is_polar": false, "nearest_neighbours_Å": {"Os–H": 1.67, "Ba–H": 2.7}, "neighbours": {"Ba": "18 H (6 at 2.70 and 12 at 2.88 Å)", "Os": "9 H (6 at 1.67 and 3 at 1.69 Å) [OsH₉ tricapped trigonal prism]", "H1": "1 Os at 1.69 Å and 2 Ba at 2.70 Å", "H2": "1 Os at 1.67 Å and 2 Ba at 2.88 Å"}, "shortest_distances_of_other_pairs_Å": {"Ba–Os": 3.82}, "lowest_mixture_of_other_formulas": [{"formula": "BaOsH8", "space_group": "I-4m2", "share_of_atoms": 0.909, "formation_energy_eV_per_atom": -0.381, "structure_is_from": "our own calculations"}, {"formula": "H2", "share_of_atoms": 0.091}], "energy_above_that_mixture_meV_per_atom": 143}, "notes_on_the_results": {"notes": ["Through its 18 H, Ba shares faces with 2 Ba and 6 Os, and edges with 6 Ba. Through its 9 H, Os shares faces with 6 Ba.", "The relaxed crystal is itself among the listed phases, one built by analogy with a form of BaReH₉.", "No lower state came from starting with parallel or opposed spins.", "Its Fermi level lies about 0.9 eV above a gap of about 3.9 eV, with 2 electrons between them for every 22 atoms."]}, "run_times": {"relaxation_and_ground_state": ["The learned potential PET-MAD, first guess at the structure, which DFT may not use (22 atoms): 12 s on 4 vCPUs (Intel Xeon).", "r²SCAN single point, 3 runs (22 atoms): from 10 s (75 k-points, spin-polarised) to 11 s (192 k-points, light settings) on 4 vCPUs (Intel Xeon), summing to 32 s.", "r²SCAN single point, 7 runs: from 7 s (22 atoms, 196 k-points, spin-polarised, light settings) to 34 s (44 atoms, 96 k-points, spin-polarised, light settings) on 16 vCPUs (Intel Xeon), summing to 1.7 min.", "r²SCAN relaxation, 2 runs (22 atoms, 7 steps): 8 s (108 k-points) and 10 s (196 k-points) on 16 vCPUs (Intel Xeon).", "r²SCAN single point with band energies (22 atoms, 320 k-points, bands at 108 k-points): 7 s on 16 vCPUs (Intel Xeon).", "r²SCAN single point with density of states (22 atoms, 108 k-points, 864-point k-mesh for the density of states): 8 s on 16 vCPUs (Intel Xeon).", "r²SCAN+SOC single point with density of states (22 atoms, 108 k-points, 864-point k-mesh for the density of states): 15 s on 16 vCPUs (Intel Xeon).", "Together these used 43 vCPU-minutes."]}}